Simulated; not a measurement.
{"formula": "LaBiTe", "space_group": "Pnma", "property": "spin–orbit splittings at the band edges", "method": {"name": "r²SCAN with spin–orbit coupling", "program": "dft", "known_error": "In our tests on 11 semiconductors with no atom heavier than tellurium, r²SCAN's split-off energies were typically 5% under the measured ones (in Carrier and Wei, arXiv:cond-mat/0403409), while its gaps are usually too narrow, and its spin splittings have had only one test against measurement (Sakano et al., arXiv:1205.3005)."}, "notes": ["The bands, and so the gap, were made self-consistent with spin–orbit coupling, with no atom moved.", "The crystal has an inversion, which with time reversal keeps every level twofold, so no band's spins are split.", "Coordinates of k are in the reciprocal axes of the conventional cell.", "The remaining notes are on the crystal's structure and ground state.", "The ground state's two gaps alone don't show whether spin–orbit coupling has inverted the bands.", "Without spin–orbit coupling, the gap in r²SCAN+rVV10 of a compound of Pb, Bi or Po can be far wider than the real one, as it is in PbTe and Bi₂Te₃.", "With spin–orbit coupling a gap in r²SCAN+rVV10 is usually too narrow, unless the bands are inverted, so it needn't be nearer the real one than the gap without."], "caution": "Some of these results are doubtful; see the notes after them.", "structure": {"cell": {"a": 8.122, "b": 4.439, "c": 10.893}, "sites": [["La", "4c", 0.2124, 0.25, 0.1555], ["Bi", "4c", 0.1119, 0.25, 0.4554], ["Te", "4c", 0.0871, 0.25, 0.8405]], "relaxed_in": "r²SCAN+rVV10", "starting_structure": "a guess, made by putting other elements into a known structure and scaling its cell"}, "values": {"r²SCAN_gap_without_the_coupling_eV": 0.38, "r²SCAN_gap_with_the_coupling_eV": 0.28, "valence_top_at": "near k = (0.29, 0, 0)", "conduction_bottom_at": "Γ", "valence_spin_splitting_meV": 0, "valence_spin_splitting_coefficient_α_eV_Å": 0, "conduction_spin_splitting_meV": 0, "conduction_spin_splitting_coefficient_α_eV_Å": 0}, "ground_state": {"method": "r²SCAN+rVV10", "program": "dft", "energy_above_hull_meV_per_atom": 45, "magnetic_order": "none"}, "notes_on_the_results": {"notes": ["In so narrow a gap the coupling may have inverted the bands, which this calculation doesn't check.", "Without the coupling, neither edge is a threefold level that lies clear of the other bands, so no split-off energy is given.", "The remaining notes are on the crystal's structure and ground state.", "The crystal lies 45 meV per atom above another structure of this formula, one built by analogy with a form of LaSbTe, in space group P4/nmm."]}, "run_times": {"this_property": ["r²SCAN single point, 2 runs (12 atoms): 17 s (45 k-points) and 34 s (108 k-points) on 4 vCPUs (Intel Xeon).", "r²SCAN single point with band energies (12 atoms, 60 k-points, bands at 97 k-points): 32 s on 16 vCPUs (Intel Xeon).", "r²SCAN single point with band energies, 2 runs (12 atoms, 60 k-points): 26 s (bands at 14 k-points) and 28 s (bands at 7 k-points) on 4 vCPUs (Intel Xeon).", "r²SCAN+SOC single point with band energies (12 atoms, 40 k-points, with a search for the band edges over many further k-points): 23 s on 16 vCPUs (Intel Xeon).", "Together these used 22 vCPU-minutes."]}}